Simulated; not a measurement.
{"formula": "SrRuF6", "space_group": "P-1", "property": "orbital make-up of the electronic states", "method": {"name": "r²SCAN, with Löwdin's projections of the states", "program": "our DFT code", "known_error": "In our tests on 61 crystals, our DFT code and VASP agreed within 0.05 eV on a centre and 1 point on a share nine times in ten, but another choice of orbitals often changes a share by 10 to 60% of itself, and typically moves a centre by 0.1 eV, or by 0.3 for an early metal's d and 0.7 for a metal's p."}, "notes": ["Our DFT code projects the states on free atoms' orbitals, made orthogonal by Löwdin's method, and our own script averages over energy, so counts and shares are approximate.", "A shell's centre is the mean energy of the middle 80% of its filled states, over all its element's atoms, and its marks are the means around their 10% and 90% points. Its count includes its share of the bonds, so a formally empty shell has one too.", "What a shell has below the lowest energy that is counted, as in the 2s bands of N, O and F, is left out, so its count can be short.", "Energies are from the valence-band top, and states are counted down to −12 eV. A shell may have gaps between its marks, so its centre is a mean and needn't be a level. Weight in a distant band can pull a mark far out, and the centre too.", "The shares of the highest filled and the lowest empty state are means over any states that are degenerate with them. Those within 0.3 eV can differ, since a flatter band nearby can outweigh that state.", "The rest of the states lies in shells that aren't named, such as most elements' outer s, or in no orbital, as between the atoms. Most metals' empty p shells aren't projected on, so their neighbours' counts and shares take in part of that weight.", "The empty d shell of Sr is projected on for the shares, and not for the counts.", "The d shell of Sr is wide enough to take in part of the neighbours' states, so its weight in the filled states can be too high.", "The remaining notes are on the crystal's structure and ground state.", "r²SCAN can choose the wrong magnetic order, or give one to a crystal that really has none."], "caution": "The crystal's structure or ground state is in some doubt; see the notes after the results.", "values": {"filled_shells": {"Ru 4d": {"electrons_per_atom": 5.6, "centre_eV": -4.04, "lower_mark_eV": -7.3, "upper_mark_eV": -0.3}, "F 2p": {"electrons_per_atom": 5.6, "centre_eV": -4.8, "lower_mark_eV": -6.8, "upper_mark_eV": -3.3}}, "shares_within_0.3_eV_of_the_valence_band_top_percent": {"Ru 4d": 72, "F 2p": 25, "Sr 4d": 1, "the rest": 2}, "shares_within_0.3_eV_of_the_conduction_band_bottom_percent": {"Ru 4d": 76, "F 2p": 22, "Sr 4d": 1, "the rest": 1}, "shares_of_the_highest_filled_state_percent": {"Ru 4d": 71, "F 2p": 27, "the rest": 2}, "shares_of_the_lowest_empty_state_percent": {"Ru 4d": 79, "F 2p": 18, "Sr 4d": 3, "the rest": 1}, "other_spins_edge_below_the_valence_band_top_eV": 0.73, "other_spins_edge_above_the_conduction_band_bottom_eV": 1.87, "top_and_bottom_have_opposite_spins": false}, "structure": {"cell": {"a": 4.637, "b": 4.672, "c": 4.894, "alpha": 97.51, "beta": 97.85, "gamma": 98.33}, "sites": [["Sr", "1a", 0, 0, 0], ["Ru", "1h", 0.5, 0.5, 0.5], ["F", "2i", 0.1634, 0.2628, 0.573], ["F", "2i", 0.2541, 0.5612, 0.1649], ["F", "2i", 0.4369, 0.8401, 0.7456]], "relaxed_in": "r²SCAN", "starting_structure": "a calculated one from the Open Quantum Materials Database"}, "ground_state": {"method": "r²SCAN", "program": "our DFT code", "energy_above_hull_meV_per_atom": 0, "magnetic_order": "ferromagnetic", "kind_of_order_is_decided_in_this_method": false}, "notes_on_the_results": {"notes": ["The remaining notes are on the crystal's structure and ground state.", "The crystal's relaxation began in space group R-3 with 8 atoms in the primitive cell, and didn't keep that symmetry.", "The magnetic order is undecided, since the lowest states are too close to rank with confidence.", "Without a U, the gap in r²SCAN of a compound with moments on an open d shell can be several times too narrow.", "The ground state leaves out spin–orbit coupling, which is strong on Ru, and can change or remove the moments, and with them the order and any gap."]}, "run_times": {"this_property": ["Our DFT code, r²SCAN single point with density of states, 2 runs (8 atoms, 294 k-points, 12×12×12 k-mesh for the density of states, spin-polarised): 50 to 52 s each on 16 vCPUs (AMD EPYC).", "Of these, the runs added for the analysis of the shells (methods run: r²SCAN) used 13 vCPU-minutes.", "Of these, the runs added for the analysis of the band edges (methods run: r²SCAN) used 14 vCPU-minutes.", "A calculation may also rest on runs that weren't added for it."]}}